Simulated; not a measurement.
{"title": "HF breaking the Sn–Si dimer bond of (*Si)₂(*SiH)SnF, with H₂O as the proton's relay, on Si(100)-(2×1), with one H on each dimer atom", "sort": "cleavage of a dimer bond", "process": "chemical etching, by neutral molecules or atoms in a vacuum, with no ions, light or solvent", "equation": "(*Si)₂(*SiH)SnF + HF(g) + H₂O(g) → (*Si)₂SnF₂ + *SiH₂ + H₂O(g)", "notation": "A star marks an atom that is bound to the rest of the solid, a dot a dangling bond, and (g) one molecule or atom in the gas.", "surface": "Si(100)-(2×1), with one H on each dimer atom. Sn took the place of the reacting Si atom. On the reacting Sn atom, F took the place of H.", "molecules": ["HF, hydrogen fluoride", "H₂O, water"], "series": [{"series": "A molecule breaks one of a surface atom's bonds (the etchant: HF; the surface: Si(100)-(2×1), with one H on each dimer atom; the site: 1; the bond: to *SiH (a dimer bond); the atom's end groups: F; the atom's bonds to the solid: 3; the reacting element: Sn)", "what_changes": "the proton's relay", "here": "H₂O"}, {"series": "A molecule breaks one of a surface atom's bonds (the etchant: HF; the proton's relay: H₂O; the surface: Si(100)-(2×1), with one H on each dimer atom; the site: 1; the atom's end groups: F; the atom's bonds to the solid: 3; the reacting element: Sn; the kind of bond: one to the solid)", "what_changes": "the bond", "here": "to *SiH (a dimer bond)"}, {"series": "A molecule breaks one of a surface atom's bonds (the etchant: HF; the proton's relay: H₂O; the surface: Si(100)-(2×1), with one H on each dimer atom; the site: 1; the bond: to *SiH (a dimer bond); the atom's end groups: F; the atom's bonds to the solid: 3)", "what_changes": "the reacting element", "here": "Sn"}], "method": {"slab": "The slab was cut from the bulk crystal, with 7 atomic layers and an H-capped back. The lowest 2 layers and their H are held. For this record DFT relaxed all but the 32 held atoms of the slab's 80 (SnSi₅₅H₂₃F), in a periodic cell of 10.87 by 10.87 Å at 90° (1.18 nm²) that is 25 Å high. The cell's sides and the held atoms' places were set beforehand, with our DFT code, another plane-wave PAW code.", "dft": "Plane-wave PAW DFT in VASP 6.6.1, with a cutoff of 500 eV, a 2×2 mesh of k-points shifted from Γ by 0.5 and 0.5 of a step, Gaussian smearing of 0.01 eV and a dipole correction. Each gas is one molecule in a box, at the same cutoff. The PAW datasets are VASP's F_GW_new, H_GW, O_GW_new, Si and Sn_d, whose projectors are applied in real space on slabs. Structures were converged on r²SCAN+rVV10's own forces, to 0.03 eV/Å unless a doubt says otherwise, by our optimiser, in which a learned potential only chooses the next point. Each energy is then a single point from a fresh start, with its total moment held at a whole number. Where a closed shell on a slab had orbitals that polarise easily, or a narrow gap, a start with opposed moments was tried too, and a triplet if that won, if the gap was narrow or, in r²SCAN+rVV10, if one atom had filled and empty levels close together. A molecule with a small gap was tried at other total moments. Other methods began from r²SCAN+rVV10's moments, and on a slab kept an open shell's total. The lowest state is given, and that search can miss a lower one. The values in HSE06-D3(BJ), rev-vdW-DF2 and RPBE are such single points on r²SCAN+rVV10's structures, and not those methods' own minima or saddles. RPBE has no dispersion term, so can put a state that dispersion binds, as it does a large adsorbed molecule, far too high. Short launches in RPBE start each run, seed its spins, and print the charges of r²SCAN+rVV10's orbitals, which they then hold still. Their energies and forces, of which VASP can warn, aren't used. HSE06's exact exchange is on VASP's coarser grid (PRECFOCK = Fast), which by an estimate puts about 1% of such cases off by 0.02 to 0.05 eV, or over 10% of a small value.", "search": "Paths were searched with the potential PET-MAD (PET-MAD-S 1.6, learned from r²SCAN without spin), with D3(BJ) added. From 1 choice of reacting atoms it relaxed 169 poses with the bonds half made, tried to climb from 19 of them to saddles, and drove the bonds from 16 other starts, and found 28 paths, repeats included. 4 of the lowest paths were then tried in DFT. The record gives one that runs downhill from the gas if there is one, and otherwise the lowest, preferring those without side reactions. Each saddle has a negative curvature in DFT, and was followed down on both sides. A lower path, or another reaction altogether, may exist. Any barrier between the gas and the path's start wasn't searched for in DFT. Beside those counts, a second search from 35 new starts, with another learned potential, offered DFT one further path. The lowest product was also sought by a second search, from new starts.", "clusters": "A value “on a cluster” is the slab's in HSE06-D3(BJ), plus the named method's less HSE06-D3(BJ)'s on H16F2OSi8Sn, which is cut from each structure around the reacting atoms, with H on its 12 cut bonds. A gas is its own cluster. Those runs are PySCF's, all-electron and scalar-relativistic (X2C), with density fitting and no counterpoise correction. The functionals are in x2c-TZVPPall with added diffuse functions, and the VV10 and rVV10 terms are evaluated on densities that were converged without them. Whatever the cluster leaves out, such as most of a molecule's binding by dispersion, stays the hybrid's. As a test of the cut, the change from r²SCAN+rVV10 to HSE06-D3(BJ) in the barrier differs by 0.00 eV between cluster and slab, or 0% of that value. In six steps of deposition, ωB97M-V's values on a cluster lay a mean 0.07 eV (6%) from its values on the whole slab in our DFT code, mostly binding more, and 0.19 eV (25%) for one adsorption.", "zero_point_terms": "They are harmonic, from the vibrations of 13 atoms at and around the reacting bonds, with all the others held. DFT's are from central differences of 0.03 Å, which soften the turning of an X–H, so that a free H₂'s or HF's reads up to about 200i cm⁻¹. "}, "known_errors": ["Where 17 saddles from the same search were set against experiments, mostly for small molecules on silicon and metals, r²SCAN+rVV10's energy from the gas was off by 0.38 eV on average (70% of their mean size), and too low in 16. Against seven measured activation energies of eliminations from silanes, halodisilanes and germanes in the gas, r²SCAN+rVV10 with zero-point terms was off by 0.18 eV on average (8%), and missed our mark on the changes between like reactions (0.28 eV off, or about 100% of their mean size). On those molecules ωB97M-V (7%) and CCSD(T) (5%) met our marks. The highest step of one atom's removal didn't predict the measured activation energies of eight whole etches of Si and SiO₂, and missed our mark. Three of those, all by halogens or their atoms, had a stage for which no path to a stable product was found, and the other five were off by 0.8 eV on average (about 80%). These checks, and any counts of repeated searches, are from calculations in our DFT code, another code. The quickest 26 of 28 steps that were searched afresh in both codes had the same sort of outcome, though in one a search found only a part of the path. Their r²SCAN+rVV10 barriers and other energies differed by a mean 0.018 eV (under 2%), and by at most 0.05 eV but for two reaction energies (0.13 and 0.28 eV), whose searches probably found different products. The other 2 weren't compared.", "In a random 44 steps with a whole barrier, a harder search from another seed moved that by a mean 0.04 eV (3%), and lowered no highest saddle by over 0.05 eV, but in two it found only a barrier 0.3 or 0.5 eV (5 or 48%) higher. Of eight with a partial or stray path, it lowered one by 1.05 eV (75% of those barriers' mean). Of 11 with no barrier, it gave a saddle in one. ", "Energies are electronic ones, extrapolated to no smearing, with no zero-point, thermal or entropy terms and no spin–orbit coupling. They hold for this slab and coverage, and the slab's size wasn't varied for this case."], "doubts": ["This is the flat monohydride, whereas a wafer that was last cleaned in HF is rougher and richer in H."], "reacting_bonds": {"mechanism_searched": "The reacting Sn atom gains F, and the Si atom from which it parts gains H. The proton goes by way of H₂O, which takes it and gives up one of its own.", "site_and_mechanism": "by a relay", "bonds_to_form": ["Sn49–F81", "O83–H82", "Si52–H84"], "bonds_to_break": ["F81–H82", "O83–H84", "Sn49–Si52"]}, "outcome": "One saddle was found on the path.", "values": [{"quantity": "barrier", "definition": "The energy of the saddle less that of the adsorbed complex. The path itself starts 0.37 eV above the latter, and no barrier between those two was calculated.", "eV": {"r²SCAN+rVV10": 1.32, "HSE06-D3(BJ)": 1.46, "rev-vdW-DF2": 1.27, "RPBE": 1.56, "ωB97M-V on a cluster": 1.58}, "agreement": "The slab's 3 methods with dispersion span 0.19 eV, or 14% of r²SCAN+rVV10's value.", "zero_point_term_to_add_eV": {"r²SCAN+rVV10": -0.13}}, {"quantity": "saddle's energy from the gas", "definition": "The energy of the saddle less that of the reactants apart. It's negative where the saddle lies below the gas's level.", "eV": {"r²SCAN+rVV10": 0.2, "HSE06-D3(BJ)": 0.47, "rev-vdW-DF2": 0.25, "RPBE": 1.06, "ωB97M-V on a cluster": 0.6}, "agreement": "The slab's 3 methods with dispersion agree on the sign, and span 0.27 eV, or 135% of r²SCAN+rVV10's value. RPBE, without dispersion, has the same sign as r²SCAN+rVV10.", "zero_point_term_to_add_eV": {"r²SCAN+rVV10": 0.04}}, {"quantity": "reverse barrier", "definition": "The energy of the saddle less that of the path's end.", "eV": {"r²SCAN+rVV10": 1.22, "HSE06-D3(BJ)": 1.2, "rev-vdW-DF2": 1.12, "RPBE": 1.16, "ωB97M-V on a cluster": 1.51}, "agreement": "The slab's 3 methods with dispersion span 0.10 eV, or 8% of r²SCAN+rVV10's value.", "zero_point_term_to_add_eV": {"r²SCAN+rVV10": -0.04}}, {"quantity": "adsorption energy", "definition": "The energy of the adsorbed complex less that of the reactants apart. It's negative where the gas binds, before it reacts. Only places near the reacting sites were searched.", "eV": {"r²SCAN+rVV10": -1.12, "HSE06-D3(BJ)": -0.98, "rev-vdW-DF2": -1.02, "RPBE": -0.5, "ωB97M-V on a cluster": -0.98}, "agreement": "The slab's 3 methods with dispersion agree on the sign, and span 0.14 eV, or 13% of r²SCAN+rVV10's value. RPBE, without dispersion, has the same sign as r²SCAN+rVV10.", "zero_point_term_to_add_eV": {"r²SCAN+rVV10": 0.17}}, {"quantity": "reaction energy", "definition": "The energy of the products apart less that of the reactants apart. It's negative where the step releases energy. The surface after was relaxed from this path's end, and may not be in its lowest form.", "eV": {"r²SCAN+rVV10": -0.58, "HSE06-D3(BJ)": -0.36, "rev-vdW-DF2": -0.49, "RPBE": -0.07, "ωB97M-V on a cluster": -0.52}, "agreement": "The slab's 3 methods with dispersion agree on the sign, and span 0.22 eV, or 38% of r²SCAN+rVV10's value. RPBE, without dispersion, has the same sign as r²SCAN+rVV10.", "zero_point_term_to_add_eV": {"r²SCAN+rVV10": 0.01}}, {"quantity": "reaction energy before anything leaves", "definition": "The energy of the path's end less that of the reactants apart.", "eV": {"r²SCAN+rVV10": -1.02, "HSE06-D3(BJ)": -0.72, "rev-vdW-DF2": -0.87, "RPBE": -0.1, "ωB97M-V on a cluster": -0.91}, "agreement": "The slab's 3 methods with dispersion agree on the sign, and span 0.30 eV, or 29% of r²SCAN+rVV10's value. RPBE, without dispersion, has the same sign as r²SCAN+rVV10.", "zero_point_term_to_add_eV": {"r²SCAN+rVV10": 0.09}}, {"quantity": "desorption energy of what leaves", "definition": "The energy of the products apart less that of the path's end. It includes the surface's relaxation afterwards, and no barrier to it was searched for.", "eV": {"r²SCAN+rVV10": 0.44, "HSE06-D3(BJ)": 0.36, "rev-vdW-DF2": 0.38, "RPBE": 0.03, "ωB97M-V on a cluster": 0.39}, "agreement": "The slab's 3 methods with dispersion agree on the sign, and span 0.08 eV, or 18% of r²SCAN+rVV10's value.", "zero_point_term_to_add_eV": {"r²SCAN+rVV10": -0.08}}], "rate_constants": {"about": "log₁₀ of rates in s⁻¹ over one saddle at one site, by harmonic transition-state theory. Each takes its method's energies, and r²SCAN+rVV10's quantum vibrations of the atoms that the zero-point terms cover, with those under 50 cm⁻¹ raised to that. The spread is that of the methods with dispersion. It isn't the whole error, since tunnelling, other paths, anharmonic motion and the other atoms' entropy are left out. None is given where a barrier is too low for the theory, or from a molecule that the method binds by under 3kT. They haven't been checked against measurements, and aren't rates of growth or etching.", "tables": [{"of": "From the adsorbed complex over the saddle. The molecule can desorb instead, so this doesn't rank gases by how readily they react.", "rates": [{"celsius": 25, "log10_per_second": {"r²SCAN+rVV10": -7.9, "HSE06-D3(BJ)": -10.3, "rev-vdW-DF2": -7.1, "RPBE": -12.0, "ωB97M-V on a cluster": -12.3}, "spread_in_decades": 5.2}, {"celsius": 250, "log10_per_second": {"r²SCAN+rVV10": 0.7, "HSE06-D3(BJ)": -0.7, "rev-vdW-DF2": 1.1, "RPBE": -1.6, "ωB97M-V on a cluster": -1.8}, "spread_in_decades": 2.9}, {"celsius": 600, "log10_per_second": {"r²SCAN+rVV10": 5.2, "HSE06-D3(BJ)": 4.4, "rev-vdW-DF2": 5.5, "RPBE": 3.8, "ωB97M-V on a cluster": 3.7}, "spread_in_decades": 1.8}]}, {"of": "Backwards from the path's end over the saddle. The molecule can desorb instead, so this doesn't rank gases by how readily they react.", "rates": [{"celsius": 25, "log10_per_second": {"r²SCAN+rVV10": -8.1, "HSE06-D3(BJ)": -7.7, "rev-vdW-DF2": -6.5, "RPBE": null, "ωB97M-V on a cluster": -13.0}, "spread_in_decades": 6.5}, {"celsius": 250, "log10_per_second": {"r²SCAN+rVV10": 0.3, "HSE06-D3(BJ)": 0.5, "rev-vdW-DF2": 1.2, "RPBE": null, "ωB97M-V on a cluster": -2.5}, "spread_in_decades": 3.7}, {"celsius": 600, "log10_per_second": {"r²SCAN+rVV10": 4.7, "HSE06-D3(BJ)": 4.8, "rev-vdW-DF2": 5.2, "RPBE": null, "ωB97M-V on a cluster": 3.0}, "spread_in_decades": 2.2}]}]}, "notes": ["A separate search over sites and conformers found no product of this equation alone that lies more than 0.05 eV below this path's."], "states": {"about": "All of these are r²SCAN+rVV10's, unless a key names another method. An atom's number is its place in the cell, and a bonded neighbour is any atom within about 1.3 times the sum of the covalent radii, which at a saddle can be a mere contact. Energies count from the surface before the step, with any arriving gas far away. An imaginary wavenumber is from DFT's curvature along a direction that the optimiser's model gave, so its size is roughly a lower limit. Stiff vibrations are the harmonic ones above 1300 cm⁻¹, of the atoms around the reacting bonds alone. A slab's gap and edges are those of the whole thin slab at its k-points, surface states and underside included, so they aren't the material's own. Those points omit Γ, so they can overstate even the slab's gap, and serve only to compare states. Where a molecule has no bound empty level, its LUMO is a state of its box. The dipole is the whole cell's, and is positive where its positive end is on top. Bader's charges are left out where their basins were doubtful, and on a slab with covalent bonds between like atoms, where their signs can mislead. Hirshfeld's are on another scale, and are usually several times smaller. ", "in_order": [{"state": "the surface before the step", "is": "a minimum", "lengths_Å": {"Sn49–Si52": 2.63}, "stiff_vibrations_per_cm": [2174], "bonded_neighbours_Å": {"Sn49": "F80 1.95, Si41 2.56, Si48 2.56, Si52 2.63", "Si52": "H75 1.49, Si44 2.35, Si43 2.35, Sn49 2.63"}, "hirshfeld_charges_e": {"Sn49": 0.29, "Si52": 0.06}, "gap_eV": {"r²SCAN+rVV10": 1.62, "HSE06-D3(BJ)": 2.04}, "band_edges_from_the_vacuum_eV": {"r²SCAN+rVV10": {"highest_filled": -5.59, "lowest_empty": -3.97}, "HSE06-D3(BJ)": {"highest_filled": -5.84, "lowest_empty": -3.8}}, "dipole_e_Å": -0.26}, {"state": "the first arriving gas", "is": "a molecule of HF", "lengths_Å": {"F81–H82": 0.92}, "stiff_vibrations_per_cm": [4055], "bonded_neighbours_Å": {"F81": "H82 0.92", "H82": "F81 0.92"}, "hirshfeld_charges_e": {"F81": -0.22, "H82": 0.22}, "homo_lumo_gap_eV": {"r²SCAN+rVV10": 9.72, "HSE06-D3(BJ)": 10.73}}, {"state": "the second arriving gas", "is": "a molecule of H₂O", "lengths_Å": {"O83–H84": 0.96}, "stiff_vibrations_per_cm": [1629, 3778, 3882], "bonded_neighbours_Å": {"O83": "H84 0.96, H85 0.96", "H84": "O83 0.96"}, "hirshfeld_charges_e": {"O83": -0.31, "H84": 0.15}, "homo_lumo_gap_eV": {"r²SCAN+rVV10": 7.19, "HSE06-D3(BJ)": 7.95}}, {"state": "the adsorbed complex", "is": "a minimum off the path, the lowest that was found with the gas whole, which may lie at another site", "energy_eV": -1.12, "lengths_Å": {"O83–H82": 1.49, "F81–H82": 0.98, "O83–H84": 0.99, "H84–F80": 1.64, "F81–Sn49": 3.08}, "stiff_vibrations_per_cm": [1637, 2190, 2826, 3385, 3832], "bonded_neighbours_Å": {"Sn49": "F80 2.00, Si48 2.56, Si41 2.56, Si52 2.62", "F80": "Sn49 2.00", "F81": "H82 0.98", "H82": "F81 0.98", "O83": "H85 0.96, H84 0.99", "H84": "O83 0.99"}, "hirshfeld_charges_e": {"Sn49": 0.29, "F80": -0.26, "F81": -0.21, "H82": 0.12, "O83": -0.22, "H84": 0.12}, "gap_eV": {"r²SCAN+rVV10": 1.63, "HSE06-D3(BJ)": 2.05}, "dipole_e_Å": 0.19}, {"state": "the path's start", "is": "a minimum", "energy_eV": -0.75, "lengths_Å": {"Sn49–F81": 2.98, "O83–H82": 1.57, "Si52–H84": 3.57, "F81–H82": 0.96, "O83–H84": 0.96, "Sn49–Si52": 2.62}}, {"state": "the saddle", "is": "a saddle", "energy_eV": 0.2, "lengths_Å": {"Sn49–F81": 2.05, "O83–H82": 1.05, "Si52–H84": 1.95, "F81–H82": 1.36, "O83–H84": 1.13, "Sn49–Si52": 3.43}, "angles_deg": {"H82–F81–Sn49": 115, "Si52–Sn49–F81": 85, "F81–H82–O83": 161, "H84–O83–H82": 95, "O83–H84–Si52": 173, "Sn49–Si52–H84": 65}, "imaginary_wavenumber_per_cm": 294, "stiff_vibrations_per_cm": [1545, 1575, 2065, 2421, 3661], "bonded_neighbours_Å": {"Sn49": "F80 1.99, F81 2.05, Si48 2.55, Si41 2.55", "Si52": "H75 1.51, Si44 2.34, Si43 2.35", "F81": "Sn49 2.05", "H82": "O83 1.05", "O83": "H85 0.97, H82 1.05, H84 1.13", "H84": "O83 1.13"}, "hirshfeld_charges_e": {"Sn49": 0.39, "Si52": -0.03, "F81": -0.22, "H82": 0.12, "O83": -0.13, "H84": 0.07}, "gap_eV": {"r²SCAN+rVV10": 1.62, "HSE06-D3(BJ)": 2.05}, "dipole_e_Å": 0.07}, {"state": "the path's end", "is": "a minimum", "energy_eV": -1.02, "lengths_Å": {"Sn49–F81": 1.96, "O83–H82": 0.97, "Si52–H84": 1.49, "F81–H82": 1.77, "O83–H84": 2.58, "Sn49–Si52": 3.83}, "stiff_vibrations_per_cm": [1636, 2179, 2196, 3587, 3831], "bonded_neighbours_Å": {"Sn49": "F80 1.96, F81 1.96, Si48 2.55, Si41 2.55", "Si52": "H84 1.49, H75 1.49, Si43 2.34, Si44 2.35", "F81": "Sn49 1.96", "H82": "O83 0.97", "O83": "H85 0.96, H82 0.97", "H84": "Si52 1.49"}, "hirshfeld_charges_e": {"Sn49": 0.45, "Si52": 0.13, "F81": -0.25, "H82": 0.11, "O83": -0.28, "H84": -0.07}, "gap_eV": {"r²SCAN+rVV10": 1.66, "HSE06-D3(BJ)": 2.09}, "dipole_e_Å": -0.1}, {"state": "the surface after the step", "is": "a minimum", "lengths_Å": {"Sn49–F81": 1.94, "Si52–H84": 1.49, "Sn49–Si52": 3.94}, "stiff_vibrations_per_cm": [2171, 2193], "bonded_neighbours_Å": {"Sn49": "F81 1.94, F80 1.96, Si48 2.55, Si41 2.55", "Si52": "H84 1.49, H75 1.49, Si43 2.35, Si44 2.35", "F81": "Sn49 1.94", "H84": "Si52 1.49"}, "hirshfeld_charges_e": {"Sn49": 0.45, "Si52": 0.12, "F81": -0.28, "H84": -0.07}, "gap_eV": {"r²SCAN+rVV10": 1.66, "HSE06-D3(BJ)": 2.08}, "band_edges_from_the_vacuum_eV": {"r²SCAN+rVV10": {"highest_filled": -5.71, "lowest_empty": -4.05}, "HSE06-D3(BJ)": {"highest_filled": -5.97, "lowest_empty": -3.88}}, "dipole_e_Å": -0.34}, {"state": "the leaving gas", "is": "a molecule of H₂O", "lengths_Å": {"O83–H82": 0.96}, "stiff_vibrations_per_cm": [1637, 3783, 3887], "bonded_neighbours_Å": {"H82": "O83 0.96", "O83": "H85 0.96, H82 0.96"}, "hirshfeld_charges_e": {"H82": 0.15, "O83": -0.31}, "homo_lumo_gap_eV": {"r²SCAN+rVV10": 7.19, "HSE06-D3(BJ)": 7.95}}]}, "structures": {"about": "Positions in Å of the reacting groups and the atoms that hold them, with the vacuum along +z. The minima and saddles are r²SCAN+rVV10's. The slab is periodic in its plane, so two bonded atoms may be printed a cell apart.", "the path's start": "Si41 4.21 6.84 13.75; Si43 4.01 1.40 13.72; Si44 6.74 4.14 13.76; Si48 1.33 3.95 13.69; Sn49 3.23 4.91 15.13; Si52 5.07 3.04 15.00; H75 5.52 2.54 16.33; F80 2.45 5.34 16.86; F81 5.40 5.47 17.10; H82 5.98 4.90 17.62; O83 7.00 3.97 18.36; H84 6.86 3.05 18.09; H85 7.89 4.19 18.05", "the saddle": "Si41 4.27 6.86 13.66; Si43 4.02 1.44 13.76; Si44 6.73 4.10 13.72; Si48 1.27 3.86 13.67; Sn49 2.76 5.37 15.07; Si52 5.21 2.96 15.10; H75 6.10 2.05 15.91; F80 1.36 6.73 15.44; F81 2.99 5.38 17.11; H82 4.24 5.11 17.56; O83 5.20 4.69 17.64; H84 5.12 4.08 16.70; H85 5.87 5.37 17.46", "the path's end": "Si41 4.27 6.88 13.72; Si43 4.02 1.37 13.71; Si44 6.77 4.14 13.76; Si48 1.28 3.89 13.68; Sn49 2.64 5.49 15.12; Si52 5.34 2.78 15.03; H75 6.11 2.00 16.04; F80 1.31 6.85 15.61; F81 2.97 5.07 17.01; H82 4.69 5.19 17.42; O83 5.65 5.26 17.27; H84 4.36 3.62 15.76; H85 5.99 5.77 18.02"}, "run_times": ["search for the step's paths with the learned potential PET-MAD and D3(BJ) (85 atoms): 2,190 s on 16 vCPUs (AMD EPYC).", "starts for a second search with the learned potential PET-MAD and D3(BJ) (85 atoms): 292 s on 8 vCPUs (AMD EPYC).", "searches for saddles and their ends with a learned potential, and not DFT (85 atoms): 101 s on one shared H100.", "single points on a second search's paths with the learned potential PET-MAD and D3(BJ) (85 atoms): 41 s on 4 vCPUs (Intel Xeon).", "search for the lowest product with the learned potential PET-MAD and D3(BJ), 2 runs (82 to 85 atoms): 185 to 211 s each on 16 vCPUs (AMD EPYC).", "first guesses at the step's saddles with the learned potential PET-MAD and D3(BJ) (82 atoms): 260 s on 16 vCPUs (AMD EPYC).", "relaxations with a learned potential, and not DFT (82 atoms): 39 s on one shared H100.", "checks of the proposed structures with the learned potential PET-MAD and D3(BJ) (82 atoms): 30 s on 8 vCPUs (AMD EPYC).", "single points of a molecule or a capped cluster in HSE06-D3(BJ), ωB97M-V, r²SCAN+rVV10, in a triple-zeta basis, in PySCF, 5 runs (23 to 28 atoms): 207 to 943 s each on 16 vCPUs (AMD EPYC, Intel Xeon).", "single points of a molecule or a capped cluster in HSE06-D3(BJ), ωB97M-V, r²SCAN+rVV10, in a triple-zeta basis, in PySCF, 3 runs (2 to 3 atoms): 10 to 12 s each on 8 vCPUs (AMD EPYC)."]}